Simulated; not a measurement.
{"formula": "Na2SnGeO5", "space_group": "P4/nmm", "property": "refractive index and optical absorption", "method": {"name": "r²SCAN by independent particles, moved to HSE06's gap, without excitons, local fields, phonons or spin–orbit coupling", "program": "dft", "known_error": "In our tests on 54 crystals with direct gaps over 1.2 eV, it missed the refractive index measured below the gap by 3% on average, while Abbe numbers were about a quarter too high, and absorption near the edge was often only half the measured."}, "notes": ["The onsets share the error of HSE06's gap. In our tests on 31 oxides and halides of Zn, Cd, Ga, In, Ge, Sn or Sb, HSE06's gap was nearly always narrower than the measured one, by 0.55 eV on average.", "The remaining notes are on the crystal's structure and ground state.", "The gap in r²SCAN is typically 20 to 30% too narrow, by our tests."], "structure": {"origin_choice": 2, "cell": {"a": 6.686, "c": 5.274}, "sites": [["Na", "4d", 0, 0, 0], ["Sn", "2c", 0.25, 0.25, 0.4446], ["Ge", "2b", 0.75, 0.25, 0.5], ["O", "2c", 0.25, 0.25, 0.8099], ["O", "8i", 0.25, 0.5391, 0.3034]], "relaxed_in": "r²SCAN", "starting_structure": "a calculated one from the Open Quantum Materials Database"}, "values": {"refractive_index_at_long_wavelengths": 1.74, "electronic_permittivity": 3.02, "refractive_index_at_589_nm": 1.77, "refractive_index_at_589_nm_by_polarisation": {"across c": 1.76, "along c": 1.78}, "birefringence_at_long_wavelengths": 0.022, "birefringence_at_589_nm": 0.021, "abbe_number": 29, "onset_of_direct_absorption_at_1_per_μm_eV": 3.77, "onset_above_band_gap_eV": 0.03, "onset_of_direct_absorption_at_10_per_μm_eV": 4.9, "direct_absorption_at_589_nm_per_μm": 0, "efficiency_of_an_ideal_solar_cell_0.5_μm_thick_by_direct_absorption_percent": 0.3}, "ground_state": {"method": "r²SCAN", "program": "dft", "energy_above_hull_meV_per_atom": 45, "magnetic_order": "none"}, "notes_on_the_results": {"notes": ["Every transition is moved up by 1.07 eV, which makes the least direct gap 3.75 eV, as in HSE06. That is also its band gap, to within 0.02 eV.", "The transition across r²SCAN's least direct gap, at Γ, is allowed: its Kane energy 2|p|²/m is 2.37 eV, as a mean over polarisations (3.6 across c and 0.00 along c). That is summed over the 2 transitions within about 0.03 eV of the lowest.", "Some polarisation reaches 1 per μm at 3.76 eV, and at 4.42 eV all of them do, a spread of 0.66 eV. By axis, it is first reached at 3.76 eV across c and 4.42 eV along c.", "Up to 11 eV, the mean ε₂, smoothed by 0.1 eV, has peaks of 2.2 at 6.9 eV, 3.0 at 9.1 eV and 2.9 at 9.7 eV."]}, "run_times": {"this_property": ["HSE06 single point with band energies (18 atoms, 54 k-points, bands at 5 k-points): 11 s on 16 vCPUs (AMD EPYC).", "r²SCAN single point with independent-particle optics (18 atoms, 72 k-points, 36-point k-mesh for the optics, 128 bands, k·p interpolation between the k-points): 68 s on 4 vCPUs (Intel Xeon).", "r²SCAN single point with independent-particle optics (18 atoms, 72 k-points, 1 k-point for the optics, 28 empty bands): 32 s on 4 vCPUs (Intel Xeon).", "Together these used 9.6 vCPU-minutes."]}}